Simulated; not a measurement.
{"formula": "Gd3Ga5O12", "space_group": "Ia-3d", "property": "relaxed structure and ground state", "method": {"name": "r²SCANh", "program": "dft", "in_general": "The crystal is relaxed with density functional theory in a plane-wave PAW code, using r²SCANh, a hybrid of r²SCAN with a tenth of exact exchange, with spin. DFT starts from a learned potential's guess (PET-MAD or PET-OMat) where that lies near the starting structure, and from the starting structure too where the guess goes far. A few collinear magnetic orders are tried wherever a moment survives, and the relaxation keeps the starting symmetry unless such an order lowers it. All this is at 0 K, for perfectly ordered crystals, without zero-point energy, spin–orbit coupling, a Hubbard U or long-range dispersion forces. Here r²SCAN relaxes each crystal first and searches its magnetic orders. r²SCANh then relaxes it again on a coarser k-mesh, and its energy is corrected to the usual mesh by the change that r²SCAN shows between the two. That leaves an error of about 2 meV per atom in an insulator, and up to 20 in a metal. Where both functionals give a crystal no moments and a gap of over 0.15 eV, and r²SCAN shows that the coarser mesh displaces its structure, that is corrected in the same way."}, "values": {"volume_Å3_per_atom": 11.77, "density_g_per_cm3": 7.14, "formation_energy_eV_per_atom": -2.791, "band_gap_eV": 5.01, "least_direct_gap_eV": 5.01, "magnetic_order": "antiferromagnetic", "net_spin_moment_μB_per_formula_unit": 0.0, "largest_atomic_spin_moment_μB": 6.9}, "structure": {"cell": {"a": 12.349}, "sites": [["Gd", "24c", 0.125, 0, 0.25], ["Ga", "16a", 0, 0, 0], ["Ga", "24d", 0.375, 0, 0.25], ["O", "96h", 0.0288, 0.0538, 0.6492]], "relaxed_in": "r²SCANh", "starting_structure": "a measured one from the Crystallography Open Database", "before_relaxation": {"space_group": "Ia-3d", "cell": {"a": 12.383}, "sites": [["Gd", "24c", 0.125, 0, 0.25], ["Ga", "16a", 0, 0, 0], ["Ga", "24d", 0.375, 0, 0.25], ["O", "96h", 0.0289, 0.0542, 0.6494]]}}, "measured": ["Measured at an unlisted temperature: a = 12.383 Å (Sawada, Journal of Solid State Chemistry, 1997; COD 9013458). The relaxed volume is 0.8% smaller. In the measured cell, the relaxed fractional coordinates put every atom within 0.01 Å of its measured place."], "notes_on_the_results": {"notes": ["Relaxed Gd₃Ga₅O₁₂: space group Ia-3d, 80 atoms in the primitive cell, 11.77 Å³ per atom, 7.14 g/cm³", "Neighbours: Gd has 8 O (4 at 2.37 and 4 at 2.47 Å). Ga1 has 6 O at 1.99 Å [GaO₆ octahedron, angles 85 to 95°]. Ga2 has 4 O at 1.84 Å [GaO₄ tetrahedron, angles 100 to 115°]. O has 2 Ga at 1.84 and 1.99 Å (128° apart) and 2 Gd at 2.37 and 2.47 Å. The shortest Gd–Ga distance is 3.09 Å, Ga–Ga 3.45 Å and Gd–Gd 3.78 Å.", "Formation energy: −2.791 eV per atom, from ferromagnetic hcp Gd (space group P6_3/mmc), α-Ga (space group Cmce) and O₂ molecules.", "Magnetism: undecided, since the lowest states are too close to rank with confidence. One has a net moment of 7.0 μB per formula unit, and the results here are for another, which is antiferromagnetic, with no net moment. That doubt is from r²SCAN's search. Spins are opposed in 2/3 of the Gd–Gd pairs at 3.78 Å. The moments within atomic spheres, whose radii are about 0.4 of each atom's shortest bond and so grow with it, are Gd ±6.90 μB. r²SCAN searched the magnetic orders from 22 collinear starts, and its best with opposed spins was then relaxed in r²SCANh, as were parallel spins. In r²SCANh it lies 0.5 meV per Gd below them, which is too little to rank them. The order that can't be ranked against this one has a net moment. In r²SCAN itself, the best order with opposed spins lies 0.6 meV per Gd below parallel spins.", "r²SCAN had relaxed the crystal to 11.85 Å³ per atom.", "Band gap (r²SCANh): 5.01 eV, direct, at Γ. On this structure r²SCAN's gap is 4.11 eV, and direct."]}, "run_times": {"this_calculation": ["The learned potential PET-OMat, first guess at the structure, which DFT may not use (80 atoms): 6 s on 4 vCPUs (AMD EPYC).", "r²SCAN single point, 30 runs (80 atoms, spin-polarised): from 44 s (2×2×2 k-mesh, light settings) to 6.0 min (4×4×4 k-mesh) on 16 vCPUs, summing to 62 min.", "r²SCAN single point, 2 runs (80 atoms, 2 k-points, spin-polarised): 97 s to 1.7 min each on 4 vCPUs (AMD EPYC).", "r²SCAN relaxation (80 atoms, 3×3×3 k-mesh, spin-polarised, 5 steps): 4.8 min on 16 vCPUs (Intel Xeon).", "r²SCANh single point, 5 runs (80 atoms, spin-polarised): from 4.7 min (2 k-points) to 11 min (4 k-points) on 32 vCPUs, summing to 34 min.", "PBEsol+U single point (80 atoms, 2×2×2 k-mesh, spin-polarised): 33 s on 16 vCPUs (AMD EPYC).", "PBEsol+U single point (80 atoms, 2×2×2 k-mesh, spin-polarised): 1.9 min on 4 vCPUs (AMD EPYC).", "r²SCANh relaxation, 2 runs (80 atoms, 2 k-points, spin-polarised, 4 steps): 13 to 17 min each on 32 vCPUs (AMD EPYC).", "r²SCAN single point with band energies, 2 runs (80 atoms, 45 k-points, spin-polarised): 6.3 min (bands at 9 k-points) and 7.1 min (bands at 14 k-points) on 16 vCPUs (AMD EPYC).", "Together these used 56 vCPU-hours."]}}